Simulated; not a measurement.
{"formula": "Tm5Pd2In4", "space_group": "Pbam", "property": "electric field gradients and quadrupole couplings", "method": {"name": "r²SCAN", "program": "our DFT code", "known_error": "In our tests on 74 crystals, 83 quadrupole couplings of various elements lay typically 10% from the measured ones, and within 25% four times in five, though small ones can be far off."}, "notes": ["The gradients are for atoms at rest. Vzz is the tensor's principal value of largest size. A coupling is the size of eQVzz/h, for the isotope's tabulated quadrupole moment Q (Stone, IAEA, INDC(NDS)-0833, 2021). A site's number counts its element's sites in the structure's order.", "Spin–orbit coupling is left out, which can move the gradients at and beside In. In our tests it moved some heavy elements' by next to nothing, and Bi's in Bi₂Se₃ by over half.", "The gradient at Pd is what is left of large parts that cancel. In our repeats of gradients over 0.3 × 10²¹ V/m² that passed our other checks, our DFT code's and VASP's sizes differed by over a quarter at 3 of 36 sites of Pd and 12 of 55 of Pt.", "In our tests on five metals of lanthanides with 4f in the core, each relaxed in both codes, our DFT code's and VASP's gradients at atoms other than the lanthanide and Pt differed by up to a quarter, and small ones and their asymmetries by more.", "Any hyperfine field from the 4f moments of Tm is left out.", "The remaining notes are on the crystal's structure and ground state.", "Tm is calculated as trivalent, with its 4f electrons held in the core, so their moment and levels are left out. Its PAW file is pslibrary's, regenerated with an added f projector that was set by agreement with VASP."], "caution": "Some of these results are doubtful; see the notes after them.", "values": {"sites": {"Tm1": {"Vzz_1e21_V_per_m2": null}, "Tm2": {"Vzz_1e21_V_per_m2": null}, "Tm3": {"Vzz_1e21_V_per_m2": null}, "Pd": {"Vzz_1e21_V_per_m2": 10.8, "asymmetry": 0.42, "isotope": "105Pd", "quadrupole_coupling_size_MHz": 173, "highest_NQR_line_MHz": 50.1}, "In1": {"Vzz_1e21_V_per_m2": -9.71, "asymmetry": 0.44, "Vzz_axis": "towards a neighbouring Pd", "isotope": "115In", "quadrupole_coupling_size_MHz": 181, "highest_NQR_line_MHz": 29.7}, "In2": {"Vzz_1e21_V_per_m2": -9.39, "asymmetry": 0.36, "Vzz_axis": "towards a neighbouring Pd", "isotope": "115In", "quadrupole_coupling_size_MHz": 175, "highest_NQR_line_MHz": 28.9}}}, "structure": {"cell": {"a": 7.934, "b": 17.967, "c": 3.588}, "sites": [["Tm", "2a", 0, 0, 0], ["Tm", "4g", 0.1178, 0.4166, 0], ["Tm", "4g", 0.2457, 0.2197, 0], ["Pd", "4h", 0.0301, 0.3045, 0.5], ["In", "4h", 0.0759, 0.8506, 0.5], ["In", "4h", 0.2086, 0.5678, 0.5]], "relaxed_in": "r²SCAN", "starting_structure": "a calculated one from the Materials Project"}, "ground_state": {"method": "r²SCAN", "program": "our DFT code", "energy_above_hull_meV_per_atom": 0, "magnetic_order_without_4f_moments": "none"}, "notes_on_the_results": {"notes": ["In 10²¹ V/m², Vzz comes out as −3.46 (asymmetry 0.76) at Tm1, +5.49 (asymmetry 0.27) at Tm2 and +15.1 (asymmetry 0.37) at Tm3. That isn't given as a value, since the 4f electrons are frozen as a round shell, which leaves out their own gradient.", "By Löwdin's projections, In1's p orbital along the axis of Vzz holds 0.91 electrons, and the two across it 0.76 each on average; In2's p orbital along the axis of Vzz holds 0.91 electrons, and the two across it 0.77 each on average. These counts move charge from anions to cations, so they compare only between sites with like neighbours, and to about 0.03 electron. In our tests an imbalance of under 0.2 electron followed the gradient poorly.", "At Pd, a coarser mesh of k-points may change the gradient by up to a quarter, or by 0.04 × 10²¹ V/m² where it is small."]}, "run_times": {"this_property": ["Our DFT code, r²SCAN single point with electric field gradients, 2 runs (22 atoms): 31 s (180 k-points) and 50 s (360 k-points) on 16 vCPUs (AMD EPYC).", "Our DFT code, r²SCAN single point (22 atoms, 180 k-points): 46 s on 16 vCPUs (AMD EPYC).", "Together these used 34 vCPU-minutes."]}}